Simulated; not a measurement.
{"formula": "Sc2CoZn", "space_group": "Fm-3m", "property": "magnetocrystalline anisotropy and orbital moments", "method": {"name": "r²SCAN with spin–orbit coupling, by second variation with a local stand-in for r²SCAN's exchange–correlation kernel in the spins' response", "program": "dft", "known_error": "We haven't tested its orbital moments against measurements."}, "notes": ["Orbital moments are means over a site's atoms, within atomic spheres, in second variation, and positive where parallel to the atom's spin.", "The finest k-mesh has 512 points, with 50 empty bands and a smearing of 0.1 eV.", "The remaining notes are on the crystal's structure and ground state.", "r²SCAN puts the magnetic metals Cr, Fe and Co too low in energy beside many of their compounds, so one that has been made can seem unstable, most of all where that element is among its competing phases.", "r²SCAN can give a metal moments that are too large, or that the real one lacks, and can choose the wrong order."], "structure": {"cell": {"a": 6.495}, "sites": [["Sc", "8c", 0.25, 0.25, 0.25], ["Co", "4a", 0, 0, 0], ["Zn", "4b", 0.5, 0.5, 0.5]], "relaxed_in": "r²SCAN", "starting_structure": "a calculated one from the Alexandria database"}, "values": {"anisotropy_constant_MJ_per_m3": null, "spin_magnetisation_T": 0.09, "orbital_moments_μB": {"spins along a": {"Sc": -0.004, "Co": 0.052}}}, "ground_state": {"method": "r²SCAN", "program": "dft", "energy_above_hull_meV_per_atom": 48, "magnetic_order": "ferromagnetic"}, "notes_on_the_results": {"notes": ["Spin–orbit coupling is added to the collinear state by second variation. In r²SCAN the spin moments within atomic spheres are Sc −0.23, Co 1.50, Zn −0.06 μB.", "The crystal and its order are cubic, so to second order in the coupling no direction is favoured. The fourth-order constant that is left isn't calculated. In a metal it is usually some hundredths of a MJ/m³, but can be much more where an atom has a large orbital moment.", "The remaining notes are on the crystal's structure and ground state.", "The crystal lies 48 meV per atom above another structure of this formula, one from Alexandria in space group P4/mmm."]}, "run_times": {"this_property": ["r²SCAN single point with force-theorem magnetic anisotropy (4 atoms, 8×8×8 k-mesh, spin-polarised): 27 s on 4 vCPUs (Intel Xeon)."]}}